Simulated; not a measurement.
{"formula": "Ti3AgN", "space_group": "Pm-3m", "property": "Bader charges", "method": {"name": "r²SCAN, with Bader's analysis of the density", "program": "our DFT code", "known_error": "In our tests on over 100 crystals, our DFT code's and VASP's mean charges of an element differed by 0.01 e in the median, and by about 0.3 e at most, in perchlorates, where our DFT code's match a calculation with all the electrons."}, "notes": ["A Bader charge is not an oxidation state: in a salt it's usually smaller, and in an alloy it also counts how the atoms share the space.", "Our own script averages the atoms' charges, and gives any maximum of the density on a bond between two like atoms of a non-metal or metalloid to those atoms.", "Electrons between the atoms, as in an electride, count as an atom's unless the density has a maximum there."], "caution": "The crystal's structure or ground state is in some doubt; see the notes after the results.", "structure": {"cell": {"a": 4.134}, "sites": [["Ti", "3c", 0, 0.5, 0.5], ["Ag", "1a", 0, 0, 0], ["N", "1b", 0.5, 0.5, 0.5]], "relaxed_in": "r²SCAN", "starting_structure": "a calculated one, made by putting other elements into a structure from the Materials Project or the Crystallography Open Database and relaxing it with the learned potential PET-OMat"}, "values": {"mean_charges_e": {"Ti": 1.35, "Ag": -1.97, "N": -2.07}, "mean_basin_volumes_Å3": {"Ti": 10.9, "Ag": 26.2, "N": 11.8}}, "ground_state": {"method": "r²SCAN", "program": "our DFT code", "energy_above_hull_meV_per_atom": 30, "magnetic_order": "antiferromagnetic"}, "notes_on_the_results": {"notes": ["The remaining notes are on the crystal's structure and ground state.", "Only some starts reach its moments, and DFT often gives such a metal moments that the real one lacks, so this one's may not be real."]}, "run_times": {"this_property": ["Our DFT code, r²SCAN single point with Bader charges (10 atoms, 9×9×9 k-mesh, spin-polarised): 27 s on 16 vCPUs (AMD EPYC)."]}}